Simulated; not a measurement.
{"material": "amorphous SiO₂/largely crystalline HfO₂ with an oxide layer of La", "family": "dipole layers between amorphous silica and largely crystalline hafnia", "design": {"dopant": "La", "codopant": null, "share": 50}, "added_cations_1e14_per_cm2": {"La": 7.26}, "method": "Learned potentials made this structure. NEP89 quenched the two films, and PET-MAD relaxed them, and then, with every mass set to 25 u, melted the middle of the stack at 5000 K, held it at 3200 K for 4.5 ps, cooled it to 1400 K in 9 ps and then to 100 K, and relaxed it. r²SCAN at 500 eV (PAW, Γ point, dipole correction) then relaxed it for up to 12 steps, towards 0.12 eV/Å. Atoms tagged 0 stayed where the potentials put them, and those tagged 2 moved as one body. The undoped stacks' and crystalline oxides' values were calculated beforehand in the DFT code, with the same PAW files. A threshold shift is the vacuum step of a blank, which is the same stack with a layer of HfO₂, less this stack's.", "check_against_measurements": "This method missed its check: for six elements, differences between mean shifts were 0.32 V off, where 0.25 was allowed and predicting no change gives 0.44. That supports a large change's direction, and not its size. The other quantities are unchecked.", "limits": "There is no silicon channel, gate metal or fixed charge, and the layer was put at the interface by hand. The potentials have no explicit long-range electrostatics. PET-MAD's energies favour large dipoles more than r²SCAN's do, so it probably exaggerates differences between layers. The slab's free faces can set its gap. The melt's height is fixed by an assumed volume for each oxide, which the added thickness mostly repeats.", "note": "This is one small glass. Its step scatters from glass to glass by 0.6 to 1.2 V, depending on the layer, so only the mean of many is a prediction. A state's shares are as the DFT code divides it among the atoms, and another division would give other shares.", "zero_of_the_shifts": "The blank only adds HfO₂ to HfO₂, which should shift nothing, yet its vacuum step lies 0.26 ± 0.05 V from that of the stack with no layer, for an unknown cause. So the zero of these shifts is unsure by about that much, and those from the blank were mostly more negative than the measured ones.", "threshold_shift_of_all_cells_V": {"mean": -0.573, "standard_error": 0.06, "cells": 127, "mean_from_the_stack_with_no_layer": -0.309}, "r2SCAN": {"vacuum_step_hafnia_less_silica_eV": -0.474, "slab_gap_eV": 4.114, "highest_filled_state_shares": {"Si": 0.0, "O": 0.95, "Hf": 0.03, "La": 0.02}, "lowest_empty_state_shares": {"Si": 0.09, "O": 0.54, "Hf": 0.06, "La": 0.32}, "threshold_shift_V": -0.487, "largest_force_left_eV_per_angstrom": 0.121, "dopants": {"La": {"effective_coordination_number": 4.97, "oxygen_bond_angstrom": 2.392, "share_of_its_oxygens_on_Si": 0.2, "share_of_its_oxygens_on_Hf": 0.64}}, "Si_O_Si_bridges": 46, "oxygens_on_one_Si": 4, "O_O_bonds": 0}, "structure_from_the_learned_potentials": {"cell_angstrom": [10.5, 10.5, 29.0], "elements": "Si O Si O O Si Si O Si O O O O Si O Si O O O O Si O Si O O Si Si Si O O O O Si O O Si O O O Si O O O Si O Si O O O O O O O Si Si O O O O O O O Si Si Si O Si O O Si O O Hf Hf Hf Hf Hf O O O Hf Hf O Hf Hf O O O O O O Hf O O O O O O Hf Hf O Hf O O O O O O Hf O O O Hf O Hf O Hf Hf O O O O O Hf O Hf O O O O O Hf Hf O Hf Hf O O O O O O O O O O O La O O La La O O La La O La La O O O O La", "tags": "11110010100100000000010111100001010100101010001010110011000111111111001122212222211122112112121211111212111212122212112122121212122112212111212211111111111111111111", "positions_angstrom": [[7.332, 4.784, 8.923], [5.108, 2.409, 11.56], [2.098, 2.103, 10.181], [1.41, 9.547, 12.884], [0.617, 8.298, 5.538], [5.634, 7.336, 8.218], [5.616, 3.964, 11.404], [6.863, 6.361, 8.668], [0.232, 9.107, 11.877], [8.092, 10.269, 7.614], [0.619, 5.64, 5.674], [5.147, 8.144, 9.537], [3.835, 1.949, 5.048], [0.667, 4.243, 6.504], [4.625, 6.351, 7.392], [8.202, 0.136, 6.02], [4.425, 3.103, 7.289], [7.179, 9.641, 5.208], [0.771, 4.534, 8.102], [8.822, 2.155, 8.248], [4.677, 1.736, 8.127], [6.178, 4.13, 9.863], [8.435, 2.931, 6.881], [2.832, 9.31, 9.326], [6.714, 4.244, 12.514], [3.187, 6.082, 11.178], [4.146, 1.188, 12.034], [1.352, 7.004, 6.134], [7.817, 1.752, 5.897], [5.42, 7.312, 5.046], [9.778, 3.491, 6.181], [0.477, 9.057, 10.266], [3.579, 0.453, 5.69], [9.346, 2.37, 11.441], [2.006, 3.444, 6.071], [3.989, 8.888, 10.386], [9.753, 10.49, 5.539], [1.272, 7.04, 7.767], [3.558, 7.678, 11.416], [5.799, 8.831, 5.612], [4.404, 10.222, 11.247], [2.869, 7.014, 5.585], [2.589, 1.716, 11.704], [7.788, 0.97, 8.662], [6.238, 1.427, 8.451], [0.658, 9.84, 6.036], [8.776, 4.414, 9.693], [2.009, 0.063, 5.481], [0.26, 6.273, 10.055], [0.725, 9.852, 7.644], [7.934, 0.548, 10.211], [7.655, 1.132, 12.971], [3.978, 0.544, 7.268], [3.627, 3.347, 5.893], [0.317, 6.189, 11.686], [1.194, 0.929, 9.561], [5.976, 8.555, 7.205], [4.214, 4.76, 5.294], [7.401, 4.099, 7.404], [1.866, 5.932, 12.125], [9.613, 10.287, 12.092], [3.54, 2.068, 9.355], [9.873, 3.738, 10.745], [1.292, 5.878, 8.887], [8.545, 0.959, 11.658], [4.334, 5.018, 11.564], [1.316, 9.874, 9.148], [9.973, 4.83, 11.983], [4.566, 9.791, 5.13], [4.319, 6.324, 5.79], [0.972, 3.334, 10.349], [2.748, 5.799, 9.621], [6.815, 4.387, 22.422], [9.403, 2.634, 23.521], [4.152, 9.636, 23.513], [0.255, 4.598, 16.095], [9.405, 9.633, 23.518], [8.256, 0.887, 23.946], [5.406, 6.134, 21.938], [2.685, 6.136, 22.133], [1.569, 4.387, 22.424], [5.193, 6.123, 19.801], [1.355, 4.391, 20.272], [10.431, 2.617, 19.81], [9.402, 6.132, 23.52], [5.446, 4.389, 23.897], [9.328, 7.611, 19.451], [4.01, 7.813, 19.968], [0.196, 7.888, 23.887], [2.313, 4.269, 16.274], [5.382, 8.581, 14.819], [1.569, 7.887, 22.417], [1.052, 9.306, 18.16], [8.255, 4.387, 23.948], [9.224, 0.838, 20.223], [0.196, 4.382, 23.894], [1.143, 6.042, 18.116], [3.918, 6.155, 18.002], [2.62, 7.851, 18.307], [2.599, 4.39, 18.338], [4.029, 0.922, 19.865], [6.818, 7.881, 22.418], [4.021, 4.414, 19.908], [2.682, 2.638, 22.137], [6.511, 0.912, 20.342], [1.11, 2.923, 18.203], [3.896, 2.797, 17.928], [0.158, 2.629, 21.938], [5.098, 2.65, 19.782], [7.936, 6.132, 22.127], [6.543, 7.934, 20.235], [5.403, 2.644, 21.937], [6.819, 0.886, 22.419], [2.682, 9.637, 22.125], [10.41, 9.61, 19.796], [5.445, 0.888, 23.886], [7.8, 0.909, 18.808], [5.024, 9.645, 19.793], [8.256, 7.879, 23.946], [7.74, 7.933, 16.458], [7.931, 2.638, 22.132], [3.006, 7.89, 23.944], [2.283, 0.757, 15.567], [4.153, 2.638, 23.523], [1.3, 7.854, 20.255], [1.566, 0.886, 22.419], [1.187, 0.841, 20.137], [3.005, 0.885, 23.944], [4.262, 0.937, 13.61], [0.154, 9.638, 21.933], [5.446, 7.887, 23.89], [7.644, 8.124, 18.45], [7.818, 4.22, 18.478], [3.005, 4.39, 23.954], [4.154, 6.137, 23.523], [0.125, 6.096, 19.875], [5.405, 9.632, 21.93], [2.394, 8.013, 16.25], [6.525, 2.603, 18.336], [9.308, 4.528, 19.797], [0.161, 6.132, 21.94], [8.97, 9.778, 18.244], [0.196, 0.881, 23.892], [7.928, 9.634, 22.136], [8.821, 4.768, 16.846], [6.668, 6.151, 18.29], [5.744, 4.549, 15.358], [0.49, 1.118, 14.156], [6.498, 1.728, 15.483], [6.556, 4.397, 20.263], [4.34, 2.747, 15.557], [2.421, 0.839, 18.014], [0.093, 6.245, 15.175], [9.001, 2.475, 18.329], [3.244, 9.277, 14.498], [5.574, 6.651, 16.12], [10.129, 3.178, 14.844], [7.687, 3.45, 14.403], [7.15, 10.157, 14.869], [3.82, 9.451, 18.09], [6.442, 9.796, 18.305], [10.226, 7.586, 12.27], [9.574, 10.123, 15.085], [10.324, 8.228, 16.191]]}, "structure_after_r2SCAN": {"cell_angstrom": [10.5, 10.5, 29.0], "elements": "Si O Si O O Si Si O Si O O O O Si O Si O O O O Si O Si O O Si Si Si O O O O Si O O Si O O O Si O O O Si O Si O O O O O O O Si Si O O O O O O O Si Si Si O Si O O Si O O Hf Hf Hf Hf Hf O O O Hf Hf O Hf Hf O O O O O O Hf O O O O O O Hf Hf O Hf O O O O O O Hf O O O Hf O Hf O Hf Hf O O O O O Hf O Hf O O O O O Hf Hf O Hf Hf O O O O O O O O O O O La O O La La O O La La O La La O O O O La", "tags": "11110010100100000000010111100001010100101010001010110011000111111111001122212222211122112112121211111212111212122212112122121212122112212111212211111111111111111111", "positions_angstrom": [[7.321, 4.781, 8.918], [5.141, 2.407, 11.518], [2.112, 2.039, 10.204], [1.389, 9.487, 12.556], [0.617, 8.298, 5.538], [5.634, 7.336, 8.218], [5.617, 3.975, 11.351], [6.863, 6.361, 8.668], [0.141, 8.993, 11.69], [8.092, 10.269, 7.614], [0.619, 5.64, 5.674], [5.15, 8.115, 9.538], [3.835, 1.949, 5.048], [0.667, 4.243, 6.504], [4.625, 6.351, 7.392], [8.202, 0.136, 6.02], [4.425, 3.103, 7.289], [7.179, 9.641, 5.208], [0.771, 4.534, 8.102], [8.822, 2.155, 8.248], [4.677, 1.736, 8.127], [6.129, 4.121, 9.797], [8.435, 2.931, 6.881], [2.803, 9.211, 9.294], [6.762, 4.285, 12.393], [3.166, 6.062, 11.172], [4.223, 1.144, 11.969], [1.352, 7.004, 6.134], [7.817, 1.752, 5.897], [5.42, 7.312, 5.046], [9.778, 3.491, 6.181], [0.359, 8.905, 10.088], [3.579, 0.453, 5.69], [9.312, 2.276, 11.34], [2.006, 3.444, 6.071], [3.972, 8.85, 10.355], [9.753, 10.49, 5.539], [1.272, 7.04, 7.767], [3.537, 7.66, 11.403], [5.799, 8.831, 5.612], [4.427, 10.219, 11.116], [2.869, 7.014, 5.585], [2.656, 1.683, 11.721], [7.788, 0.97, 8.662], [6.238, 1.427, 8.451], [0.658, 9.84, 6.036], [8.754, 4.383, 9.677], [2.009, 0.063, 5.481], [0.264, 6.182, 10.096], [0.725, 9.852, 7.644], [7.836, 0.466, 10.168], [7.596, 1.037, 12.865], [3.978, 0.544, 7.268], [3.627, 3.347, 5.893], [0.288, 6.085, 11.749], [1.216, 0.819, 9.663], [5.976, 8.555, 7.205], [4.214, 4.76, 5.294], [7.401, 4.099, 7.404], [1.864, 5.893, 12.141], [9.536, 10.176, 11.903], [3.527, 2.038, 9.34], [9.863, 3.668, 10.698], [1.279, 5.876, 8.899], [8.496, 0.883, 11.569], [4.334, 5.019, 11.556], [1.301, 9.798, 9.137], [9.97, 4.704, 11.96], [4.566, 9.791, 5.13], [4.319, 6.324, 5.79], [0.969, 3.248, 10.328], [2.744, 5.792, 9.613], [6.329, 4.236, 21.792], [8.917, 2.483, 22.891], [3.666, 9.485, 22.884], [0.028, 4.4, 15.661], [8.919, 9.483, 22.888], [7.77, 0.736, 23.316], [4.92, 5.984, 21.308], [2.198, 5.985, 21.503], [1.083, 4.236, 21.795], [4.734, 5.977, 19.214], [0.877, 4.275, 19.658], [9.853, 2.471, 19.175], [8.916, 5.982, 22.89], [4.96, 4.239, 23.267], [8.857, 7.498, 18.873], [3.558, 7.681, 19.401], [-0.29, 7.738, 23.257], [2.044, 4.108, 15.81], [5.108, 8.242, 14.348], [1.083, 7.736, 21.787], [0.567, 9.143, 17.59], [7.768, 4.236, 23.319], [8.709, 0.702, 19.416], [-0.291, 4.231, 23.265], [0.617, 5.868, 17.47], [3.442, 5.99, 17.489], [2.169, 7.709, 17.793], [2.162, 4.255, 17.858], [3.547, 0.725, 19.352], [6.332, 7.731, 21.789], [3.565, 4.286, 19.415], [2.196, 2.488, 21.507], [6.06, 0.773, 19.612], [0.548, 2.831, 17.585], [3.324, 2.592, 17.576], [-0.329, 2.478, 21.309], [4.614, 2.485, 19.241], [7.45, 5.982, 21.497], [6.09, 7.771, 19.622], [4.917, 2.494, 21.307], [6.333, 0.736, 21.789], [2.196, 9.486, 21.495], [9.845, 9.491, 19.157], [4.959, 0.737, 23.256], [7.219, 0.784, 17.9], [4.576, 9.493, 19.18], [7.77, 7.729, 23.316], [7.395, 7.637, 15.86], [7.445, 2.488, 21.502], [2.519, 7.74, 23.314], [2.196, 0.695, 15.174], [3.666, 2.487, 22.893], [0.858, 7.647, 19.631], [1.08, 0.736, 21.789], [0.657, 0.715, 19.574], [2.519, 0.734, 23.314], [4.478, 0.772, 13.506], [-0.332, 9.487, 21.303], [4.96, 7.736, 23.26], [7.183, 7.962, 17.83], [7.319, 4.115, 17.845], [2.519, 4.239, 23.324], [3.668, 5.986, 22.893], [-0.37, 5.952, 19.263], [4.919, 9.482, 21.3], [1.993, 7.774, 15.723], [5.894, 2.576, 17.663], [8.805, 4.401, 19.179], [-0.325, 5.981, 21.31], [8.438, 9.606, 17.551], [-0.29, 0.731, 23.263], [7.442, 9.483, 21.507], [8.454, 4.632, 16.246], [6.203, 5.999, 17.679], [5.572, 4.112, 15.107], [0.331, 0.934, 13.873], [6.672, 1.131, 15.691], [6.101, 4.25, 19.651], [4.327, 2.303, 15.49], [1.899, 0.686, 17.575], [-0.125, 5.898, 14.499], [8.425, 2.395, 17.682], [3.054, 9.14, 14.253], [5.173, 6.301, 15.514], [9.916, 2.901, 14.512], [7.597, 3.176, 14.22], [6.998, 9.744, 14.546], [3.326, 9.312, 17.5], [5.912, 9.546, 17.612], [10.144, 7.517, 12.201], [9.464, 9.79, 14.649], [9.998, 7.825, 15.637]]}, "run_times": ["melt and quench of 2 cells with the learned potential PET-MAD, 64 runs (164 atoms): 2,375 to 5,383 s each on 4 vCPUs (AMD EPYC, Intel Xeon).", "r²SCAN relaxation, 128 runs (164 atoms): 133 to 978 s each on 16 vCPUs (AMD EPYC, Intel Xeon).", "HSE06 single point, 4 runs (164 atoms): 462 to 799 s each on 16 vCPUs (AMD EPYC, Intel Xeon)."]}